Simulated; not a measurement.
{"material": "amorphous Si₅₃C₃₀H₁₀N₇ at 2.502 g/cm³", "family": "covalent amorphous films", "design": {"base": "Si", "second": "H", "second_percent": 10, "third": "N", "third_percent": 7, "fourth": "C", "fourth_percent": 30, "packing": 100}, "nominal_atomic_percent": {"C": 30.0, "H": 10.0, "N": 7.0, "Si": 53.0}, "method": "One cell of this glass, which learned potentials quenched from the melt and DFT then relaxed. One cell's values scatter about the glass's. Springs hindered gas molecules from forming while it was hot, and where there is Si they also hinder any O from bonding to C or H. The density is an input. So fast a quench leaves far more dangling bonds than a real film has, and the composition may really crystallise or unmix. VASP then calculated the cells in r²SCAN+rVV10 at one k-point, without spin. A cell counts as relaxed if no force is over 0.15 eV/Å. A learned potential proposes how the ions follow a strain or a field, and directions in which it slides are pinned. That can leave one cell's modulus a fifth too high. The moduli are Voigt's averages, an upper bound. Neighbours are counted within 0.4 Å of the sum of their covalent radii but not across four-membered rings, and their means are over the atoms other than hydrogen. The mean bond length averages each kind of bond's median, and leaves out bonds to hydrogen. The formation energy is from the elements' crystals and molecules, whose runs had their own cutoff and k-meshes, with no correction. The electrons' responses are plain r²SCAN's. The spectrum is of independent electrons on a finer mesh, with the empty bands raised by HSE06's shift. The index is at 633 nm, from ε∞ in a finite field, with that spectrum's dispersion. A defect's absorption can pull a cell's index below √ε∞.", "check_against_measurements": {"summary": "Against measurements on deposited films, at their measured densities, this method's mean error, and its root-mean-square error in a change, were: Young's modulus 15% high and 31% (9 cases, and 4 with no value); index 31% high and 76% (10 cases, and 7 with no value); dielectric constant κ 4% low and 23% (13 cases, and 1 with no value). Over amorphous materials of all sorts, they were 1% high and 2% for 50 bond lengths, and 1% high and 13% for 53 coordination numbers. The index did no better than predicting no change. No formation energy or thermal conductivity was compared.", "properties": {"Young's modulus": {"bar": "missed, with an error in a change of 31%, against a bar of 22% and 143% for predicting no change", "least_change_taken_as_resolved": "37%"}, "dielectric constant κ": {"bar": "missed, with an error in a change of 23%, against a bar of 15% and 40% for predicting no change", "least_change_taken_as_resolved": "27%"}, "mean bond length": {"bar": "missed, with an error in a change of 2.7% among films, against a bar of 2% and 22% for predicting no change", "least_change_taken_as_resolved": "4%"}, "mean coordination number": {"bar": "missed, with an error in a change of 13% (15% among films), against a bar of 10% and 69% for predicting no change", "least_change_taken_as_resolved": "17%"}}, "failed": {"refractive index": "an error in a change of 76%, against a bar of 3.5% and 18% for predicting no change"}}, "atoms_in_the_cell": {"C": 32, "H": 11, "N": 7, "Si": 57}, "density_g_per_cm3": 2.502, "youngs_modulus_gpa": 180.617, "mean_coordination": 3.865, "mean_bond_length_angstrom": 1.995, "formation_energy_ev_per_atom": 0.109, "pressure_gpa": -5.516, "bulk_modulus_gpa": 98.098, "shear_modulus_gpa": 75.69, "failures": [], "structure_from_the_learned_potential": {"cubic_cell_side_angstrom": 11.16, "positions_angstrom": {"C": [[7.038, 10.761, 5.011], [11.022, 7.186, 3.807], [1.351, 9.655, 9.6], [6.341, 3.911, 1.673], [1.605, 5.727, 1.932], [4.854, 1.376, 9.145], [2.472, 6.517, 4.768], [3.692, 9.491, 8.131], [9.047, 4.171, 7.091], [0.821, 8.455, 6.543], [7.547, 1.768, 2.899], [7.499, 1.978, 10.719], [4.022, 8.007, 2.505], [0.07, 3.951, 4.92], [1.228, 0.099, 6.715], [4.573, 1.545, 1.198], [6.515, 3.904, 8.219], [5.293, 2.302, 4.386], [4.367, 0.52, 6.414], [10.041, 6.554, 8.045], [1.925, 9.557, 3.838], [0.334, 3.629, 8.271], [10.463, 0.953, 9.399], [1.92, 1.557, 10.418], [0.182, 8.334, 1.095], [0.179, 3.592, 0.19], [0.412, 10.99, 1.24], [2.559, 2.945, 6.123], [9.109, 9.74, 2.93], [8.906, 4.662, 10.144], [6.485, 9.854, 7.794], [2.259, 5.839, 7.668]], "H": [[9.398, 0.797, 4.479], [2.68, 5.585, 10.441], [6.978, 9.309, 10.542], [6.531, 8.453, 1.327], [2.436, 3.477, 3.461], [5.397, 7.564, 10.663], [4.25, 5.388, 2.7], [10.363, 1.847, 6.624], [9.268, 9.998, 0.172], [10.908, 2.186, 2.564], [6.28, 10.712, 1.44]], "N": [[7.924, 1.291, 7.74], [4.711, 4.872, 5.603], [5.046, 6.879, 7.256], [9.733, 5.913, 1.23], [9.534, 10.521, 6.907], [4.578, 10.777, 3.467], [4.777, 8.834, 5.336]], "Si": [[4.905, 10.986, 8.013], [1.469, 9.532, 1.857], [3.568, 9.123, 0.992], [0.437, 8.166, 10.347], [5.029, 8.615, 7.083], [0.867, 10.889, 4.71], [6.437, 8.911, 4.659], [1.34, 8.041, 4.722], [7.115, 2.842, 4.664], [9.983, 4.766, 8.652], [8.537, 6.011, 7.0], [9.749, 4.254, 0.614], [1.65, 4.238, 0.968], [0.016, 6.704, 1.966], [8.473, 0.828, 9.452], [7.343, 3.711, 9.894], [3.084, 8.794, 9.796], [2.989, 6.416, 2.936], [3.033, 1.9, 9.006], [4.836, 10.945, 1.743], [5.158, 2.771, 7.886], [1.586, 3.111, 4.612], [2.694, 2.106, 0.95], [6.282, 6.377, 10.431], [9.498, 8.313, 4.062], [5.284, 0.472, 4.848], [7.78, 7.046, 5.092], [5.568, 1.918, 10.75], [3.668, 6.117, 6.307], [8.68, 6.374, 10.967], [7.963, 2.813, 1.366], [9.521, 7.856, 9.356], [6.307, 5.134, 4.82], [0.859, 1.213, 2.432], [0.345, 2.548, 9.87], [5.965, 5.443, 2.607], [8.319, 0.124, 3.684], [5.684, 2.372, 2.554], [10.693, 0.529, 7.527], [1.781, 9.676, 7.666], [7.704, 2.905, 7.026], [0.766, 0.056, 10.495], [2.121, 3.926, 7.775], [7.751, 10.911, 6.783], [10.626, 3.478, 6.539], [10.434, 9.445, 5.856], [4.37, 3.178, 5.753], [5.495, 4.322, 0.017], [5.91, 7.817, 2.507], [6.358, 5.9, 8.069], [7.707, 9.638, 9.285], [3.789, 9.296, 3.918], [0.478, 5.732, 4.905], [2.263, 6.615, 9.439], [0.509, 6.672, 7.052], [10.087, 9.779, 1.412], [2.708, 1.203, 6.83]]}}, "structure_relaxed_by_dft": {"cubic_cell_side_angstrom": 11.16, "positions_angstrom": {"C": [[7.043, 10.755, 5.018], [11.003, 7.192, 3.779], [1.368, 9.654, 9.57], [6.331, 3.93, 1.652], [1.616, 5.729, 1.909], [4.839, 1.369, 9.153], [2.46, 6.488, 4.759], [3.698, 9.488, 8.105], [9.056, 4.176, 7.105], [0.811, 8.47, 6.518], [7.513, 1.775, 2.916], [7.497, 1.972, 10.739], [4.041, 7.992, 2.494], [0.045, 3.971, 4.928], [1.23, 0.125, 6.669], [4.565, 1.547, 1.213], [6.511, 3.889, 8.203], [5.27, 2.303, 4.394], [4.383, 0.561, 6.416], [10.041, 6.567, 8.065], [1.941, 9.526, 3.804], [0.335, 3.63, 8.302], [10.469, 0.945, 9.39], [1.927, 1.553, 10.445], [0.189, 8.333, 1.068], [0.153, 3.562, 0.23], [0.395, 10.974, 1.214], [2.563, 2.996, 6.177], [9.076, 9.742, 2.897], [8.894, 4.66, 10.158], [6.49, 9.841, 7.793], [2.234, 5.901, 7.661]], "H": [[9.403, 0.821, 4.455], [2.724, 5.565, 10.389], [6.944, 9.304, 10.552], [6.606, 8.435, 1.333], [2.462, 3.453, 3.448], [5.399, 7.525, 10.64], [4.224, 5.342, 2.715], [10.353, 1.846, 6.601], [9.252, 9.953, 0.128], [10.968, 2.19, 2.675], [6.312, 10.726, 1.413]], "N": [[7.911, 1.278, 7.749], [4.712, 4.886, 5.61], [5.057, 6.867, 7.272], [9.735, 5.927, 1.212], [9.539, 10.52, 6.886], [4.61, 10.757, 3.466], [4.767, 8.804, 5.332]], "Si": [[4.908, 10.972, 7.997], [1.485, 9.516, 1.823], [3.6, 9.136, 0.976], [0.433, 8.166, 10.322], [5.044, 8.604, 7.084], [0.86, 10.862, 4.666], [6.434, 8.905, 4.666], [1.341, 8.025, 4.697], [7.09, 2.844, 4.669], [9.979, 4.772, 8.678], [8.549, 6.019, 7.004], [9.728, 4.243, 0.643], [1.621, 4.195, 1.021], [0.017, 6.715, 1.947], [8.47, 0.814, 9.472], [7.338, 3.708, 9.899], [3.115, 8.816, 9.786], [2.997, 6.401, 2.921], [3.021, 1.924, 9.034], [4.869, 10.943, 1.746], [5.179, 2.714, 7.88], [1.667, 3.38, 4.688], [2.677, 2.076, 1.002], [6.294, 6.342, 10.428], [9.477, 8.318, 4.033], [5.295, 0.463, 4.851], [7.777, 7.045, 5.109], [5.555, 1.936, 10.763], [3.658, 6.136, 6.301], [8.675, 6.372, 10.966], [7.959, 2.811, 1.383], [9.506, 7.877, 9.375], [6.312, 5.144, 4.832], [0.843, 1.148, 2.454], [0.33, 2.537, 9.902], [5.992, 5.448, 2.611], [8.309, 0.127, 3.677], [5.662, 2.39, 2.562], [10.705, 0.513, 7.53], [1.791, 9.687, 7.636], [7.733, 2.887, 7.026], [0.774, 0.043, 10.473], [2.128, 3.99, 7.841], [7.756, 10.895, 6.781], [10.642, 3.478, 6.582], [10.437, 9.457, 5.808], [4.366, 3.188, 5.78], [5.439, 4.311, 11.146], [5.935, 7.821, 2.502], [6.366, 5.871, 8.059], [7.687, 9.635, 9.3], [3.796, 9.287, 3.906], [0.392, 5.768, 4.912], [2.264, 6.638, 9.463], [0.492, 6.698, 7.049], [10.072, 9.757, 1.38], [2.705, 1.229, 6.83]]}}, "run_times": ["melt and quenches on learned NEPs in LAMMPS, and an anneal on PET-MAD-S 1.6, 6 runs (106 to 107 atoms): 2,762 to 3,677 s each on 4 vCPUs (AMD EPYC, Intel Xeon).", "r²SCAN+rVV10 relaxation in VASP, 6 runs (106 to 107 atoms): 280 to 1,981 s each on 16 vCPUs (AMD EPYC, Intel Xeon).", "r²SCAN response to a field in VASP, 4 runs (106 to 107 atoms): 564 to 1,908 s each on 16 vCPUs (AMD EPYC, Intel Xeon).", "r²SCAN+rVV10 force constants in VASP, 4 runs (106 to 107 atoms): 438 to 583 s each on 16 vCPUs (AMD EPYC, Intel Xeon).", "r²SCAN+rVV10 elastic constants in VASP, 6 runs (106 to 107 atoms): 689 to 986 s each on 16 vCPUs (AMD EPYC, Intel Xeon).", "HSE06 levels in VASP, 4 runs (106 to 107 atoms): 87 to 184 s each on 16 vCPUs (AMD EPYC, Intel Xeon).", "r²SCAN optical spectrum in VASP, 4 runs (106 to 107 atoms): 283 to 524 s each on 16 vCPUs (AMD EPYC, Intel Xeon)."]}